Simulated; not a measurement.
{"formula": "SrSb3Se6", "space_group": "P2_1/m", "property": "plasma frequency and Fermi velocity", "method": {"name": "r²SCAN+rVV10", "program": "The DFT code and BoltzTraP2 26.3.1", "known_error": "In our tests on 28 metals, its plasma frequencies missed the measured ones by 13% in the median and were mostly too high, most of all in the magnets Fe and FeSn, at 1.7 and 2.6 times the measured."}, "notes": ["BoltzTraP2 interpolated the bands from 2040 irreducible k-points. The sums over the Fermi surface are at 300 K, without spin–orbit coupling. The plasma frequency is Drude's, unscreened. All electrons are taken to have one mean free path λ, which isn't calculated. Correlations that make electrons heavier are left out."], "values": {"plasma_frequency_eV": 1.34, "rms_fermi_velocity_1e5_m_per_s": 2.58, "resistivity_times_mean_free_path_1e-16_ohm_m2": 74.6, "lowest_plasma_frequency_eV": 0.68, "highest_plasma_frequency_eV": 1.74, "resistivity_times_mean_free_path_along_best_axis_1e-16_ohm_m2": 46.0, "resistivity_times_mean_free_path_along_worst_axis_1e-16_ohm_m2": 234}, "structure": {"cell": {"a": 12.356, "b": 3.996, "c": 12.368, "beta": 113.33}, "sites": [["Sr", "2e", 0.2119, 0.25, 0.0497], ["Sb", "2e", 0.346, 0.25, 0.4644], ["Sb", "2e", 0.6147, 0.25, 0.1509], ["Sb", "2e", 0.9509, 0.25, 0.7181], ["Se", "2e", 0.1327, 0.25, 0.465], ["Se", "2e", 0.2242, 0.25, 0.7878], ["Se", "2e", 0.5657, 0.25, 0.3731], ["Se", "2e", 0.5861, 0.25, 0.9257], ["Se", "2e", 0.7444, 0.25, 0.7325], ["Se", "2e", 0.9851, 0.25, 0.1073]], "relaxed_in": "r²SCAN+rVV10", "starting_structure": "a calculated one from the Alexandria database"}, "ground_state": {"method": "r²SCAN+rVV10", "program": "dft", "energy_above_hull_meV_per_atom": 55, "magnetic_order": "none"}, "notes_on_the_results": {"notes": ["The plasma frequency is 1.74 eV along b, 1.37 at 2° from [10−1] and 0.68 at 2° from [101], with a root mean square of 1.34. On their own k-mesh, these sums have 0.29 states per eV and atom at the Fermi level.", "The resistivity times λ is 46.0 × 10⁻¹⁶ Ω m² along b, 70.4 along [10−1] and 234 along [101], with a harmonic mean of 74.6."]}, "run_times": {"this_property": ["r²SCAN+rVV10 single point with band energies, 10 runs (20 atoms, 90 k-points): from 30 s (bands at 44 k-points) to 2.6 min (bands at 320 k-points) on 16 vCPUs (AMD EPYC), summing to 17 min.", "BoltzTraP2, band interpolation and Boltzmann transport, 5 runs (20 atoms, 5 bands): from 2 s (44 irreducible k-points) to 20 s (2,040 irreducible k-points) on 4 vCPUs (AMD EPYC), summing to 30 s.", "Together these used 4.7 vCPU-hours."]}}